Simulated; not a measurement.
{"formula": "AgBC4N4", "space_group": "P-43m", "property": "band gap", "method": {"name": "HSE06, without phonons or spin–orbit coupling, but for the values that name the coupling", "program": "dft"}, "notes": ["HSE06's band edges were sought on its k-mesh, at points where the ground state's bands lie at or near their edges, and where its own levels pointed to a narrower gap. So a place that symmetry doesn't fix is usually taken from those bands, and is only rough.", "The change that spin–orbit coupling makes to the gap is from HSE06 made self-consistent with it.", "Coordinates of k are in the reciprocal axes of the conventional cell."], "values": {"band_gap_eV": 5.99, "gap_type": "indirect", "valence_top_at": "M", "conduction_bottom_at": "near k = (0.19, 0.19, 0.14)", "least_direct_gap_eV": 6.09, "least_direct_gap_at": "near k = (0.23, 0.19, 0.19)", "band_gap_with_spin_orbit_eV": 5.83, "least_direct_gap_with_spin_orbit_eV": 5.91}, "structure": {"cell": {"a": 5.743}, "sites": [["Ag", "1a", 0, 0, 0], ["B", "1b", 0.5, 0.5, 0.5], ["C", "4e", 0.3408, 0.3408, 0.3408], ["N", "4e", 0.2252, 0.2252, 0.2252]], "relaxed_in": "r²SCAN", "starting_structure": "a calculated one from the Materials Project"}, "ground_state": {"method": "r²SCAN", "program": "dft", "energy_above_hull_meV_per_atom": 585, "band_gap_eV": 4.62, "magnetic_order": "none"}, "notes_on_the_results": {"on_the_method": {"known_error": "In our tests on crystals other than halides to which it gave 4 to 6 eV, HSE06 missed 14 measured band gaps by 0.4 eV on average, nearly always too narrow, and 28 edges of absorption by as much, either way."}}, "run_times": {"this_property": ["HSE06 single point with band energies (10 atoms, 32 k-points, bands at 2 k-points): 14 s on 16 vCPUs (AMD EPYC).", "r²SCAN+SOC single point with band energies (10 atoms, 32 k-points, with a search for the band edges over many further k-points): 30 s on 16 vCPUs (AMD EPYC).", "HSE06+SOC single point with band energies (10 atoms, 32 k-points, bands at 4 k-points): 73 s on 16 vCPUs (AMD EPYC).", "Together these used 31 vCPU-minutes."]}}